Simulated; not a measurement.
{"formula": "HoTiGe", "space_group": "P4/nmm", "property": "vacancy", "of": {"defect": "Ho vacancy", "ends_as": "Ti on Ho's site beside a vacancy of Ti", "charge": 0}, "method": {"name": "r²SCAN supercell, relaxed in a fixed cell", "program": "our DFT code", "known_error": "In 25 pure metals the vacancy's energy was 0.3 eV from the measured one on average and up to 1.1 eV off; no alloy or metallic compound was checked, and of magnetic compounds only two oxides, whose O vacancies were 0.3 and 0.9 eV too high."}, "notes": ["Those differ slightly, which adds to the error of any difference between the runs, and can by itself fail a check.", "It is in a ferromagnetic supercell of 48 atoms that repeats every 11.1 Å.", "The 4f electrons of Ho are held in the core, so their moments are left out, and their number can't change beside a vacancy.", "In the compound the chemical potential of Ho is at most its element's, and wherever it is lower, the vacancy costs less by as much.", "The remaining notes are on the crystal's structure and ground state.", "Ho is calculated as trivalent, with its 4f electrons held in the core, so their moment and levels are left out. Its PAW file is pslibrary's, regenerated with an added f projector that was set by agreement with VASP.", "r²SCAN can give a metal moments that are too large, or that the real one lacks, and can choose the wrong order."], "caution": "The crystal's structure or ground state is in some doubt; see the notes after the results.", "values": {"formation_energy_with_its_atom_put_in_its_element_eV": 3.44, "the_same_with_no_atom_moved_eV": 3.58, "element_as": "hcp Ho (space group P6_3/mmc; taken without spin, though weak 5d moments would lower that metal by about 20 meV per atom in r²SCAN with 4f frozen)", "change_of_net_moment_without_4f_moments_muB": null}, "structure": {"origin_choice": 2, "cell": {"a": 4.024, "c": 7.67}, "sites": [["Ho", "2c", 0.25, 0.25, 0.3476], ["Ti", "2a", 0.75, 0.25, 0], ["Ge", "2c", 0.25, 0.25, 0.7555]], "relaxed_in": "r²SCAN", "starting_structure": "a measured one from the Crystallography Open Database"}, "ground_state": {"method": "r²SCAN", "program": "our DFT code", "energy_above_hull_meV_per_atom": 0, "magnetic_order_without_4f_moments": "ferromagnetic"}, "notes_on_the_results": {"notes": ["Relaxing moves the nearest atoms: 5 Ge by 0.05 Å inwards on average; 4 Ti by between 3.15 Å inwards and 0.01 Å outwards. One Ti atom moves into the empty site and leaves its own, so the defect is an antisite beside a vacancy of Ti. The distances that shorten by 0.4 Å or more, to under 3.6 Å, are 1 Ti–Ti from 4.02 to 3.22 Å, 2 Ge–Ti from 4.87 to 2.85 Å and 1 Ge–Ti from 6.13 to 3.27 Å.", "A state with another net moment lies within 0.02 eV of this one, so its moment is unsure.", "A learned potential (PET-OMat) gave DFT its first guess, and found no other low minimum by pushing the atoms around this vacancy. The potential also relaxed nearby atoms of other elements into the empty site. Only its lowest result was a further starting structure for DFT, with one Ti moved in from 3.3 Å away. That led to the lowest form. A form with the site still empty could persist behind a barrier, which wasn't calculated. Such a search can miss a still lower form. Also relaxed: the same site from its first guess, 0.02 eV higher (its largest move is Ge's 0.12 Å).", "The remaining notes are on the crystal's structure and ground state.", "Learned potentials relaxed some other structures of this formula and put them higher, and DFT didn't calculate them, so one may still be lower.", "A non-collinear magnetic order, of which none was calculated, is likely to be lower."]}, "run_times": {"this_property": ["The learned potential PET-OMat, relaxations of a supercell with a vacancy (47 atoms, 1 defect position): 22 s on 16 vCPUs (AMD EPYC).", "Our DFT code, r²SCAN relaxation in a fixed cell (47 atoms, 16 k-points, spin-polarised, 5 steps): 77 s on 16 vCPUs (AMD EPYC).", "Our DFT code, r²SCAN single point, 2 runs (6 atoms, spin-polarised): 17 s (128 k-points) and 52 s (1,152 k-points) on 4 vCPUs (AMD EPYC).", "Our DFT code, r²SCAN single point, 2 runs (47 atoms, spin-polarised): 34 s (16 k-points) and 4.5 min (144 k-points) on 16 vCPUs (AMD EPYC).", "Our DFT code, r²SCAN relaxation in a fixed cell (47 atoms, 16 k-points, spin-polarised, 6 steps): 28 min on 16 vCPUs (Intel Xeon).", "Our DFT code, r²SCAN single point, 2 runs (47 atoms, spin-polarised): 3.6 min (16 k-points) and 8.8 min (144 k-points) on 16 vCPUs (Intel Xeon).", "Our DFT code, r²SCAN relaxation in a fixed cell, 2 runs (16 k-points, spin-polarised): 93 s (48 atoms, 4 steps) and 4.8 min (47 atoms, 5 steps) on 16 vCPUs (Intel Xeon).", "Our DFT code, r²SCAN single point (47 atoms, 16 k-points, spin-polarised): 8.3 min on 16 vCPUs (Intel Xeon).", "Together these used 17 vCPU-hours.", "Its runs, timed or not, include those on the perfect crystal, but not any shared ones behind its element's energy.", "Besides those, the learned potential PET-OMat, relaxations with an atom of another element moved into the empty site: 4 min on 16 vCPUs (AMD EPYC), for 64 vacancies at once."]}}